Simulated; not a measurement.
{"formula": "K2NiF4", "space_group": "I4/mmm", "property": "band gap and magnetic moments under pressure", "method": {"name": "r²SCAN+U (U = 2.4 eV on Ni), from cells of slightly less and more volume with the shape and atoms relaxed, at 0 K", "program": "dft", "known_error": "In our tests of r²SCAN on nine mostly stiff crystals without moments, the gap's dE/d ln V was on average 1.0 eV from the measured one and its dE/dP 7 meV per GPa, though a soft crystal's error per GPa can be many times that, and those tests say nothing of a magnet's slopes."}, "notes": ["The remaining notes are on the crystal's structure and ground state.", "In our tests on five chlorides and bromides, the gap in r²SCAN with a U was up to 1.5 eV too narrow. We have tested no fluoride, whose gap may be several eV too narrow.", "r²SCAN+U can choose the wrong magnetic order, or give one to a crystal that really has none."], "structure": {"cell": {"a": 4.01, "c": 13.039}, "sites": [["K", "4e", 0, 0, 0.3548], ["Ni", "2a", 0, 0, 0], ["F", "4c", 0, 0.5, 0], ["F", "4e", 0, 0, 0.1539]], "relaxed_in": "r²SCAN+U (U = 2.4 eV on Ni)", "starting_structure": "a measured one from the Crystallography Open Database"}, "values": {"gap_slope_with_pressure_meV_per_GPa": 26.2, "gap_slope_with_log_volume_eV": -1.44, "least_direct_gap_slope_with_log_volume_eV": -1.47, "log_moment_slope_with_log_volume": 0.02, "hydrostatic_bulk_modulus_GPa": 54.9}, "measured": ["Measured: bulk modulus 56.3 GPa (powder, 298 K, high-pressure XRD).", "Measured: bulk modulus 56.3 GPa (powder, 300 K, Murnaghan fit, X-ray diffraction)."], "ground_state": {"method": "r²SCAN+U", "program": "dft", "energy_above_hull_meV_per_atom": 0, "band_gap_eV": 5.23, "magnetic_order": "antiferromagnetic"}, "notes_on_the_results": {"notes": ["With 2% less and more volume (steps of 0.02 in ln V), and the shape and atoms relaxed, in the same magnetic order, the pressure changes by +1.16 and −1.04 GPa, which is a bulk modulus of 54.9 GPa. Each 1% of volume changes a by 0.31% and c by 0.38%.", "The r²SCAN+U gap changes by +29 meV when squeezed and by −29 meV when stretched, so dE/d ln V is −1.44 eV and dE/dP is 26.2 meV per GPa.", "The least direct gap changes by +29 meV when squeezed and by −29 meV when stretched, so its dE/d ln V is −1.47 eV and its dE/dP is 26.7 meV per GPa.", "The integral of the spin density's size, which is 0.28 μB per atom, changes by −0.04% when squeezed and by +0.03% when stretched, so d ln m/d ln V is 0.02."]}, "run_times": {"this_property": ["r²SCAN+U relaxation in a fixed cell, 6 runs (14 atoms, 200 k-points, spin-polarised): from 11 s (1 step) to 26 s (4 steps) on 16 vCPUs (AMD EPYC), summing to 1.7 min.", "r²SCAN+U single point with band energies, 3 runs (14 atoms, 200 k-points, bands at 35 k-points, spin-polarised): 12 to 18 s each on 16 vCPUs (AMD EPYC), summing to 44 s.", "Together these used 39 vCPU-minutes."]}}